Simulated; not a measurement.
{"formula": "V5Ge", "space_group": "Cmmm", "property": "orbital make-up of the electronic states", "method": {"name": "r²SCAN, with Löwdin's projections of the states", "program": "our DFT code", "known_error": "In our tests on 61 crystals, our DFT code and VASP agreed within 0.05 eV on a centre and 1 point on a share nine times in ten, but another choice of orbitals often changes a share by 10 to 60% of itself, and typically moves a centre by 0.1 eV, or by 0.3 for an early metal's d and 0.7 for a metal's p."}, "notes": ["Our DFT code projects the states on free atoms' orbitals, made orthogonal by Löwdin's method, and our own script averages over energy, so counts and shares are approximate.", "A shell's centre is the mean energy of the middle 80% of its filled states, over all its element's atoms, and its marks are the means around their 10% and 90% points. Its count includes its share of the bonds, so a formally empty shell has one too.", "Energies are from the Fermi level, and states are counted down to −17 eV. A shell may have gaps between its marks, so its centre is a mean and needn't be a level. Weight in a distant band can pull a mark far out, and the centre too.", "Densities of states are of both spins, and are converged to about 5%, except beside narrow peaks and in dips. Those at the Fermi level are averaged over about 0.1 eV, so beside a steep edge they take in its tail.", "The rest of the states lies in shells that aren't named, such as most elements' outer s, or in no orbital, as between the atoms. Most metals' empty p shells aren't projected on, so their neighbours' counts and shares take in part of that weight."], "caution": "The crystal's structure or ground state is in some doubt; see the notes after the results.", "values": {"filled_shells": {"V 3d": {"electrons_per_atom": 4.0, "centre_eV": -1.46, "lower_mark_eV": -3.4, "upper_mark_eV": -0.3}, "Ge 4s": {"electrons_per_atom": 1.4, "centre_eV": -9.66, "lower_mark_eV": -10.3, "upper_mark_eV": -6.3}, "Ge 4p": {"electrons_per_atom": 3.3, "centre_eV": -3.77, "lower_mark_eV": -5.3, "upper_mark_eV": -1.4}}, "states_at_the_fermi_level_per_eV_per_atom": 0.87, "mean_states_per_eV_per_atom_in_ranges_from_the_fermi_level": {"−1.5 to 0 eV": 1.42, "−0.3 to 0 eV": 1.07, "0 to 0.3 eV": 0.9, "0 to 1.5 eV": 0.74}, "shares_at_the_fermi_level_percent": {"V 3d": 87, "Ge 4p": 2, "Ge 4s": 1, "the rest": 10}, "states_at_the_fermi_level_per_eV_per_atom_of_its_element": {"V 3d": 0.91, "Ge 4s": 0.026, "Ge 4p": 0.12}}, "structure": {"cell": {"a": 4.254, "b": 8.829, "c": 4.278}, "sites": [["V", "2a", 0, 0, 0], ["V", "4i", 0, 0.3281, 0], ["V", "4j", 0, 0.1721, 0.5], ["Ge", "2c", 0.5, 0, 0.5]], "relaxed_in": "r²SCAN", "starting_structure": "a calculated one from the Alexandria database"}, "ground_state": {"method": "r²SCAN", "program": "our DFT code", "energy_above_hull_meV_per_atom": 91, "magnetic_order": "antiferromagnetic", "kind_of_order_is_decided_in_this_method": false}, "notes_on_the_results": {"notes": ["Within 1.5 eV of the Fermi level the density of states, per eV and atom and averaged over about 0.1 eV, is highest (1.72) at −1.30 eV. It stays above half of that from −1.53 to +0.03 eV, which reaches beyond those 1.5 eV. Within 1.5 eV of the Fermi level it is lowest (0.43) at +1.00 eV.", "The remaining notes are on the crystal's structure and ground state.", "Another structure of this formula, one from Alexandria in space group Cmmm too but with its atoms arranged differently, lies 43 meV per atom below the crystal.", "The magnetic order is undecided, since the lowest states are too close to rank with confidence. Only some starts reach its moments, and DFT often gives such a metal moments that the real one lacks, so this one's may not be real."]}, "run_times": {"this_property": ["Our DFT code, r²SCAN single point with density of states (12 atoms, 9×9×9 k-mesh, 17×17×17 k-mesh for the density of states, spin-polarised): 83 s on 16 vCPUs (AMD EPYC)."]}}